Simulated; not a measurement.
{"formula": "SnNbO4", "space_group": "Cm", "property": "orbital make-up of the electronic states", "method": {"name": "r²SCAN, with Löwdin's projections of the states", "program": "our DFT code", "known_error": "In our tests on 61 crystals, our DFT code and VASP agreed within 0.05 eV on a centre and 1 point on a share nine times in ten, but another choice of orbitals often changes a share by 10 to 60% of itself, and typically moves a centre by 0.1 eV, or by 0.3 for an early metal's d and 0.7 for a metal's p."}, "notes": ["Our DFT code projects the states on free atoms' orbitals, made orthogonal by Löwdin's method, and our own script averages over energy, so counts and shares are approximate.", "A shell's centre is the mean energy of the middle 80% of its filled states, over all its element's atoms, and its marks are the means around their 10% and 90% points. Its count includes its share of the bonds, so a formally empty shell has one too.", "What a shell has below the lowest energy that is counted, as in the 2s bands of N, O and F, is left out, so its count can be short.", "Energies are from the valence-band top, and states are counted down to −12 eV, or −17 for Sn 5s. A shell may have gaps between its marks, so its centre is a mean and needn't be a level. Weight in a distant band can pull a mark far out, and the centre too.", "The shares of the highest filled and the lowest empty state are means over any states that are degenerate with them. Those within 0.3 eV can differ, since a flatter band nearby can outweigh that state.", "The rest of the states lies in shells that aren't named, such as most elements' outer s, or in no orbital, as between the atoms. Most metals' empty p shells aren't projected on, so their neighbours' counts and shares take in part of that weight.", "These states are calculated without spin–orbit coupling, which would split Sn 5p.", "The remaining notes are on the crystal's structure and ground state.", "The gap in r²SCAN is typically 20 to 30% too narrow, by our tests."], "values": {"filled_shells": {"Sn 5s": {"electrons_per_atom": 1.2, "centre_eV": -4.91, "lower_mark_eV": -8.6, "upper_mark_eV": -0.2}, "Sn 5p": {"electrons_per_atom": 0.9, "centre_eV": -4.75, "lower_mark_eV": -6.9, "upper_mark_eV": -1.3}, "Nb 4d": {"electrons_per_atom": 2.5, "centre_eV": -5.37, "lower_mark_eV": -7.0, "upper_mark_eV": -3.3}, "O 2p": {"electrons_per_atom": 4.9, "centre_eV": -4.08, "lower_mark_eV": -6.7, "upper_mark_eV": -2.2}}, "shares_within_0.3_eV_of_the_valence_band_top_percent": {"O 2p": 45, "Sn 5s": 38, "Sn 5p": 11, "Nb 4d": 3, "the rest": 3}, "shares_within_0.3_eV_of_the_conduction_band_bottom_percent": {"Nb 4d": 85, "O 2p": 12, "Sn 5p": 1, "the rest": 2}, "shares_of_the_highest_filled_state_percent": {"O 2p": 46, "Sn 5s": 39, "Sn 5p": 10, "Nb 4d": 2, "the rest": 2}, "shares_of_the_lowest_empty_state_percent": {"Nb 4d": 88, "O 2p": 10, "the rest": 1}}, "structure": {"cell": {"a": 13.219, "b": 3.832, "c": 6.277, "beta": 92.77}, "sites": [["Sn", "2a", 0, 0, 0], ["Sn", "2a", 0.4258, 0, 0.5137], ["Nb", "2a", 0.1408, 0, 0.5001], ["Nb", "2a", 0.2807, 0, 0.9718], ["O", "2a", 0.1363, 0, 0.8231], ["O", "2a", 0.1887, 0, 0.2219], ["O", "2a", 0.2797, 0, 0.6095], ["O", "2a", 0.3797, 0, 0.2095], ["O", "2a", 0.4414, 0, 0.8373], ["O", "2a", 0.5977, 0, 0.4812], ["O", "2a", 0.7957, 0, 0.9326], ["O", "2a", 0.9764, 0, 0.5171]], "relaxed_in": "r²SCAN", "starting_structure": "a calculated one from the Alexandria database"}, "ground_state": {"method": "r²SCAN", "program": "our DFT code", "energy_above_hull_meV_per_atom": 103, "magnetic_order": "none"}, "run_times": {"this_property": ["Our DFT code, r²SCAN single point with density of states (12 atoms, 196 k-points, 2,025-point k-mesh for the density of states): 43 s on 16 vCPUs (AMD EPYC)."]}}